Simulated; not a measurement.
{"formula": "Na3SbS4", "space_group": "I-43m", "property": "infrared spectrum", "method": {"name": "r²SCAN, from the harmonic vibrations at Γ and the Born charges", "program": "dft", "known_error": "In our tests of r²SCAN on 200 measured infrared and Raman lines of 41 crystals, half of the frequencies were within 1.6% and nine in ten within 7%, soft ones worst, but no intensity was compared with a measurement."}, "notes": ["By symmetry, the optical modes are A1 + E, seen in Raman spectra alone; 4T2, seen in both Raman and infrared spectra; and 2T1, seen in neither.", "Only a few kinds of bond are examined in naming a mode's motion, so it may also stretch others.", "The lines are at their harmonic, transverse frequencies. Stability away from Γ wasn't calculated. Intensities are areas, averaged over directions and for a mole of the formula as it's written. A relative one has the largest as 100, and is null where symmetry forbids the line. Only the main shares of the kinetic energy are given.", "The values leave out spin–orbit coupling.", "The remaining notes are on the crystal's structure and ground state.", "The gap in r²SCAN is typically 20 to 30% too narrow, by our tests."], "caution": "Some of these results are doubtful; see the notes after them.", "structure": {"cell": {"a": 7.177}, "sites": [["Na", "6b", 0, 0.5, 0.5], ["Sb", "2a", 0, 0, 0], ["S", "8c", 0.1887, 0.1887, 0.1887]], "relaxed_in": "r²SCAN", "starting_structure": "a calculated one from the Materials Project"}, "values": {"infrared_active_lines": 4, "strongest_line_cm-1": 184, "its_intensity_km_per_mol": 1014, "total_intensity_km_per_mol": 1890, "highest_polar_longitudinal_frequency_cm-1": 398, "lines": [{"frequency_cm-1": 54, "symmetry": "T2", "relative_intensity": 22, "raman_active": true, "kinetic_energy": "Na 85%"}, {"frequency_cm-1": 121, "symmetry": "T1", "relative_intensity": null, "raman_active": false, "kinetic_energy": "S 55%, Na 45%"}, {"frequency_cm-1": 140, "symmetry": "T1", "relative_intensity": null, "raman_active": false, "kinetic_energy": "Na 55%, S 45%"}, {"frequency_cm-1": 158, "symmetry": "T2", "relative_intensity": 2, "raman_active": true, "kinetic_energy": "Na 67%, Sb 18%"}, {"frequency_cm-1": 166, "symmetry": "E", "relative_intensity": null, "raman_active": true, "kinetic_energy": "S 100%", "motion": "bends SbS₄ groups"}, {"frequency_cm-1": 184, "symmetry": "T2", "relative_intensity": 100, "raman_active": true, "kinetic_energy": "S 64%, Na 26%", "motion": "bends SbS₄ groups"}, {"frequency_cm-1": 360, "symmetry": "A1", "relative_intensity": null, "raman_active": true, "kinetic_energy": "S 100%", "motion": "stretches Sb–S symmetrically"}, {"frequency_cm-1": 377, "symmetry": "T2", "relative_intensity": 62, "raman_active": true, "kinetic_energy": "S 78%, Sb 22%", "motion": "stretches Sb–S antisymmetrically"}]}, "ground_state": {"method": "r²SCAN", "program": "dft", "energy_above_hull_meV_per_atom": 5, "magnetic_order": "none"}, "notes_on_the_results": {"notes": ["The Born charges, as means over directions and each element's atoms, are 1.23 for Na, 3.09 for Sb and −1.69 for S. A line's dipole needn't follow from the mean Born charges, since their principal values run from −2.13 to −1.47 for S. A flat surface's strongest phonon polariton, at which the permittivity is −1, lies at 225 cm⁻¹.", "The stiffness against its softest strain is too small, or too uncertain, to tell whether the structure is mechanically stable.", "The remaining notes are on the crystal's structure and ground state.", "The crystal lies 5 meV per atom above another structure of this formula, a measured one (COD 4518779) in space group P-42_1c."]}, "run_times": {"this_property": ["r²SCAN DFPT Γ-point phonons, permittivity and Born charges with their ground state (8 atoms, 5×5×5 k-mesh, further k-points of its own for the field's response): 15 s on 16 vCPUs (AMD EPYC)."]}}